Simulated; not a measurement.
{"formula": "MgPd2F8", "space_group": "C2/m", "property": "effective masses", "method": {"name": "r²SCAN without spin–orbit coupling or phonons, as the bare bands' conductivity masses, averaged over each edge's carriers at 300 K", "program": "The DFT code and BoltzTraP2 26.3.1", "known_error": "We have no test on magnets or on bands as narrow as its holes', whose masses depend strongly on the functional, and whose real carriers often hop as small polarons."}, "notes": ["A carrier's mass is the harmonic mean over directions.", "The distance to the next band is the least at one k-point, among the states within 0.1 eV of the edge.", "The masses are averaged over magnetic domains.", "The moments are held in their order, which a real crystal may have lost at 300 K. Another order, even of nearly the same energy, can halve or double a heavy mass.", "Values are capped at 50 mₑ. A heavier mass is only rough, and the interpolation's noise can make it far too light.", "The remaining notes are on the crystal's structure and ground state.", "r²SCAN can choose the wrong magnetic order, or give one to a crystal that really has none."], "caution": "Some of these results are doubtful; see the notes after them.", "values": {"electron_mass_mₑ": 2.3, "electron_masses_by_direction_mₑ": {"along c": 0.77, "normal to the bc plane": "over 50", "along b": "over 50"}, "electron_density_of_states_mass_mₑ": 9.2, "effective_density_of_conduction_states_at_300_K_per_cm3": 6.9e+20, "distance_to_the_next_conduction_band_of_its_spin_eV": 0.13, "hole_mass_mₑ": 5.1, "hole_masses_by_direction_mₑ": {"along b": 3.8, "along a": 4.2, "normal to the ab plane": 12}, "hole_density_of_states_mass_mₑ": 5.5, "effective_density_of_valence_states_at_300_K_per_cm3": 3.2e+20, "distance_to_the_next_valence_band_of_its_spin_eV": 0.01}, "structure": {"cell": {"a": 9.028, "b": 6.631, "c": 4.541, "beta": 94.04}, "sites": [["Mg", "2a", 0, 0, 0], ["Pd", "4i", 0.3753, 0, 0.7499], ["F", "4i", 0.1622, 0, 0.7381], ["F", "4i", 0.404, 0, 0.2487], ["F", "8j", 0.1187, 0.2086, 0.2379]], "relaxed_in": "r²SCAN", "starting_structure": "a calculated one from the Alexandria database"}, "ground_state": {"method": "r²SCAN", "program": "dft", "energy_above_hull_meV_per_atom": 79, "magnetic_order": "antiferromagnetic", "kind_of_order_is_decided_in_this_method": false}, "notes_on_the_results": {"notes": ["Electrons: 0.77 mₑ along c, 64 normal to the bc plane and 92 along b, with a harmonic mean of 2.26. Their density-of-states mass, with all bands and valleys, is 9.15 mₑ. At the edge's own wavevector, the next band of its spin lies 0.16 eV higher. Among the states within 0.1 eV of the edge, that vertical distance falls to about 0.13 eV.", "The gap of these bands, 1.27 eV, is well under HSE06's, 3.14, so their edges may be other states than the real ones, or have other shapes.", "The magnetic cell is twice as large as the crystal's primitive cell. That folds the bands, so the next band can be the same one, brought from another wavevector.", "The remaining notes are on the crystal's structure and ground state.", "The magnetic order is undecided, since a start with parallel spins from this structure ends lower.", "Relaxed from the crystal's structure, a start with parallel spins ends as low or lower, so the magnetic order is in doubt.", "Without a U, the gap in r²SCAN of a compound with moments on an open d shell can be several times too narrow."]}, "run_times": {"this_property": ["r²SCAN single point with band energies, 6 runs (22 atoms, 168 k-points, spin-polarised): from 20 s (bands at 1 k-point) to 60 s (bands at 320 k-points) on 16 vCPUs (AMD EPYC), summing to 3.9 min.", "BoltzTraP2, band interpolation and Boltzmann transport (22 atoms, 20 bands, 618 irreducible k-points): 11 s on 4 vCPUs (AMD EPYC).", "Together these used 63 vCPU-minutes."]}}